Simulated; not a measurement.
{"formula": "SrNiZn", "space_group": "P-6m2", "property": "electric field gradients and quadrupole couplings", "method": {"name": "r²SCAN", "program": "our DFT code", "known_error": "In our tests on 74 crystals, 83 quadrupole couplings of various elements lay typically 10% from the measured ones, and within 25% four times in five, though small ones can be far off."}, "notes": ["The gradients are for atoms at rest. Vzz is the tensor's principal value of largest size. A coupling is the size of eQVzz/h, for the isotope's tabulated quadrupole moment Q (Stone, IAEA, INDC(NDS)-0833, 2021).", "The gradient at Ni is less sure than the known error says. In our repeats of gradients over 0.3 × 10²¹ V/m² that passed our other checks, our DFT code's and VASP's sizes differed by over a quarter at 17 of 48 sites of Ni and 12 of 44 of Ir, against 4% of all others."], "caution": "Some of these results are doubtful; see the notes after them.", "values": {"sites": {"Sr": {"Vzz_1e21_V_per_m2": -4.53, "asymmetry": 0.0, "isotope": "87Sr", "quadrupole_coupling_size_MHz": 33.4, "highest_NQR_line_MHz": 5.56}, "Ni": {"Vzz_1e21_V_per_m2": 1.13, "asymmetry": 0.0, "isotope": "61Ni", "quadrupole_coupling_size_MHz": 4.43, "highest_NQR_line_MHz": 2.21}, "Zn": {"Vzz_1e21_V_per_m2": 6.28, "asymmetry": 0.0, "Vzz_axis": "along c", "isotope": "67Zn", "quadrupole_coupling_size_MHz": 18.5, "highest_NQR_line_MHz": 5.55}}}, "structure": {"cell": {"a": 4.177, "c": 4.416}, "sites": [["Sr", "1a", 0, 0, 0], ["Ni", "1d", "1/3", "2/3", 0.5], ["Zn", "1f", "2/3", "1/3", 0.5]], "relaxed_in": "r²SCAN", "starting_structure": "a calculated one from the Alexandria database"}, "ground_state": {"method": "r²SCAN", "program": "our DFT code", "energy_above_hull_meV_per_atom": 76, "magnetic_order": "none"}, "notes_on_the_results": {"notes": ["At Sr and Ni, a coarser mesh of k-points may change the gradient by up to a quarter, or by 0.04 × 10²¹ V/m² where it is small."]}, "run_times": {"this_property": ["Our DFT code, r²SCAN single point with electric field gradients (3 atoms, 18,225 k-points): 24 s on 16 vCPUs (Intel Xeon).", "Our DFT code, r²SCAN single point with electric field gradients (3 atoms, 7,600 k-points): 31 s on 4 vCPUs (Intel Xeon).", "Together these used 8.5 vCPU-minutes."]}}